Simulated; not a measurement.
{"series": "Responses to fields and strains: Hf0.5Zr0.5O2 with 2n Gd on cation sites and n anion vacancies, in a cell of 32 formula units, as a (001) film at +2% strain", "what_changes": "the number n", "about": "These values are gathered from the members' own records, and the series may have further members that aren't given here. A pair of members is compared in the methods that have both. The methods disagree on it if two put it in opposite orders, each by more than any stated margin, and it's otherwise too close to tell if one is within that margin. Signs are counted likewise. A percentage is null where the mean size is within the margin. Agreement between methods doesn't show that they're right.", "quantities": [{"quantity": "the polar phase's static permittivity normal to the film", "methods_and_checks": ["DFT, for one domain at 0 K, from structures that the learned potential PET-MAD proposed. Each functional has its own relaxations. Against measurements, the static permittivity of stress-free cells in r²SCAN+rVV10 had errors of −31 to +145% (8 values) in HfO2 and its alloys and −11 to +27% (6 values) in ZrO2 and its alloys."], "members": [{"member": "n = 0 (Hf16Zr16O64)", "r²SCAN+rVV10": 25.7, "r²SCAN": 26.9, "PBEsol": 26.7, "LDA": 24.6}, {"member": "n = 1 (Hf15Zr15Gd2O63)", "r²SCAN+rVV10": 26.8, "r²SCAN": 28.2, "PBEsol": 27.8, "LDA": 25.6}, {"member": "n = 2 (Hf14Zr14Gd4O62)", "r²SCAN+rVV10": 28.3, "PBEsol": 29.6, "LDA": 28.2}], "agreement": {"margin": 0.3, "all methods": {"on_each_member's_sign": {"agree": 3, "disagree": 0}, "on_each_pair's_order": {"agree": 3, "disagree": 0}}, "PBEsol against r²SCAN+rVV10": {"on_each_member's_sign": {"agree": 3, "disagree": 0}, "on_each_pair's_order": {"agree": 3, "disagree": 0}, "mean_difference": 1.1, "mean_absolute_difference_as_percent_of_the_mean_size": 4.1, "mean_absolute_difference_in_changes_between_members_as_percent_of_their_mean_size": 11.5}, "LDA against r²SCAN+rVV10": {"on_each_member's_sign": {"agree": 3, "disagree": 0}, "on_each_pair's_order": {"agree": 3, "disagree": 0}, "mean_difference": -0.8, "mean_absolute_difference_as_percent_of_the_mean_size": 3.0, "mean_absolute_difference_in_changes_between_members_as_percent_of_their_mean_size": 42.3}, "r²SCAN against r²SCAN+rVV10": {"on_each_member's_sign": {"agree": 2, "disagree": 0}, "on_each_pair's_order": {"agree": 1, "disagree": 0}, "mean_difference": 1.3, "mean_absolute_difference_as_percent_of_the_mean_size": 5.0, "mean_absolute_difference_in_changes_between_members_as_percent_of_their_mean_size": 18.2}}}, {"quantity": "the polar phase's e33, in C/m²", "methods_and_checks": ["DFT, for one domain at 0 K, from structures that the learned potential PET-MAD proposed. Each functional has its own relaxations. Signs are for an axis along the polarisation, as counted from the fluorite structure. This quantity wasn't checked against measurements in HfO2 or ZrO2."], "members": [{"member": "n = 0 (Hf16Zr16O64)", "r²SCAN+rVV10": -2.15, "r²SCAN": -2.11, "PBEsol": -2.08, "LDA": -2.17}, {"member": "n = 1 (Hf15Zr15Gd2O63)", "r²SCAN+rVV10": -2.07, "r²SCAN": -2.02, "PBEsol": -1.97, "LDA": -2.07}, {"member": "n = 2 (Hf14Zr14Gd4O62)", "PBEsol": -1.67, "LDA": -1.52}]}, {"quantity": "the polar phase's d33 with its plane clamped, in pm/V", "methods_and_checks": ["DFT, for one domain at 0 K, from structures that the learned potential PET-MAD proposed. Each functional has its own relaxations. Signs are for an axis along the polarisation, as counted from the fluorite structure. This quantity wasn't checked against measurements in HfO2 or ZrO2."], "members": [{"member": "n = 0 (Hf16Zr16O64)", "r²SCAN+rVV10": -6.04, "r²SCAN": -5.87, "PBEsol": -6.06, "LDA": -6.19}, {"member": "n = 1 (Hf15Zr15Gd2O63)", "r²SCAN+rVV10": -6.16, "r²SCAN": -6.03, "PBEsol": -6.06, "LDA": -6.19}, {"member": "n = 2 (Hf14Zr14Gd4O62)", "PBEsol": -5.27, "LDA": -4.29}]}, {"quantity": "the monoclinic phase's static permittivity normal to the film, with its long axis (when stress-free) in the film's plane and its twofold axis in the film's plane", "methods_and_checks": ["DFT, for one domain at 0 K, from structures that the learned potential PET-MAD proposed. Each functional has its own relaxations. Against measurements, the static permittivity of stress-free cells in r²SCAN+rVV10 had errors of −31 to +145% (8 values) in HfO2 and its alloys and −11 to +27% (6 values) in ZrO2 and its alloys."], "members": [{"member": "n = 0 (Hf16Zr16O64)", "r²SCAN+rVV10": 20.9, "r²SCAN": 21.4, "PBEsol": 22.1, "LDA": 21.0}, {"member": "n = 1 (Hf15Zr15Gd2O63)", "r²SCAN+rVV10": 20.4, "r²SCAN": 20.9, "PBEsol": 21.5, "LDA": 20.4}, {"member": "n = 2 (Hf14Zr14Gd4O62)", "r²SCAN+rVV10": 20.5, "r²SCAN": 21.1, "PBEsol": 21.6, "LDA": 20.4}], "agreement": {"margin": 0.2, "all methods": {"on_each_member's_sign": {"agree": 3, "disagree": 0}, "on_each_pair's_order": {"agree": 2, "disagree": 0, "too_close_to_tell": 1}}, "r²SCAN against r²SCAN+rVV10": {"on_each_member's_sign": {"agree": 3, "disagree": 0}, "on_each_pair's_order": {"agree": 2, "disagree": 0, "too_close_to_tell": 1}, "mean_difference": 0.533, "mean_absolute_difference_as_percent_of_the_mean_size": 2.6, "mean_absolute_difference_in_changes_between_members_as_percent_of_their_mean_size": 20.0}, "PBEsol against r²SCAN+rVV10": {"on_each_member's_sign": {"agree": 3, "disagree": 0}, "on_each_pair's_order": {"agree": 2, "disagree": 0, "too_close_to_tell": 1}, "mean_difference": 1.13, "mean_absolute_difference_as_percent_of_the_mean_size": 5.5, "mean_absolute_difference_in_changes_between_members_as_percent_of_their_mean_size": 20.0}, "LDA against r²SCAN+rVV10": {"on_each_member's_sign": {"agree": 3, "disagree": 0}, "on_each_pair's_order": {"agree": 2, "disagree": 0, "too_close_to_tell": 1}, "mean_difference": 0.0, "mean_absolute_difference_as_percent_of_the_mean_size": 0.3, "mean_absolute_difference_in_changes_between_members_as_percent_of_their_mean_size": 40.0}}}, {"quantity": "the tetragonal phase's static permittivity normal to the film, with its fourfold axis in the film's plane", "methods_and_checks": ["DFT, for one domain at 0 K, from structures that the learned potential PET-MAD proposed. Each functional has its own relaxations. Against measurements, the static permittivity of stress-free cells in r²SCAN+rVV10 had errors of −31 to +145% (8 values) in HfO2 and its alloys and −11 to +27% (6 values) in ZrO2 and its alloys."], "members": [{"member": "n = 1 (Hf15Zr15Gd2O63)", "note": "In r²SCAN+rVV10 the tetragonal cell has distorted with the cell's own period, and only 0% of the Hf and Zr that could have eight bonds keep them. That can halve its permittivity.", "r²SCAN+rVV10": 19.3}, {"member": "n = 2 (Hf14Zr14Gd4O62)", "note": "In every method the tetragonal cell has distorted with the cell's own period, and only 19 to 33% of the Hf and Zr that could have eight bonds keep them. That can halve its permittivity.", "r²SCAN+rVV10": 30.5, "r²SCAN": 32.8, "PBEsol": 32.4, "LDA": 29.5}]}]}